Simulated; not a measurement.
{"formula": "LaCo4Ge2", "space_group": "P4_2/mnm", "property": "orbital make-up of the electronic states", "method": {"name": "r²SCAN, with Löwdin's projections of the states", "program": "our DFT code", "known_error": "In our tests on 61 crystals, our DFT code and VASP agreed within 0.05 eV on a centre and 1 point on a share nine times in ten, but another choice of orbitals often changes a share by 10 to 60% of itself, and typically moves a centre by 0.1 eV, or by 0.3 for an early metal's d and 0.7 for a metal's p."}, "notes": ["Our DFT code projects the states on free atoms' orbitals, made orthogonal by Löwdin's method, and our own script averages over energy, so counts and shares are approximate.", "A shell's centre is the mean energy of the middle 80% of its filled states, over all its element's atoms, and its marks are the means around their 10% and 90% points. Its count includes its share of the bonds, so a formally empty shell has one too.", "Energies are from the Fermi level, and states are counted down to −12 eV, or −17 for La 5d, Ge 4s and Ge 4p. A shell may have gaps between its marks, so its centre is a mean and needn't be a level. Weight in a distant band can pull a mark far out, and the centre too.", "Densities of states are of both spins, and are converged to about 5%, except beside narrow peaks and in dips. Those at the Fermi level are averaged over about 0.1 eV, so beside a steep edge they take in its tail.", "The rest of the states lies in shells that aren't named, such as most elements' outer s, or in no orbital, as between the atoms. Most metals' empty p shells aren't projected on, so their neighbours' counts and shares take in part of that weight.", "The d shell of La is wide enough to take in part of the neighbours' states, so its weight in the filled states and at the Fermi level can be too high.", "The f shell of La is empty in the free atom, so its count is mixed in from other states, and its weight in the filled states and at the Fermi level depends much on the projection.", "The remaining notes are on the crystal's structure and ground state.", "r²SCAN puts the magnetic metals Cr, Fe and Co too low in energy beside many of their compounds, so one that has been made can seem unstable, most of all where that element is among its competing phases.", "r²SCAN can give a metal moments that are too large, or that the real one lacks, and can choose the wrong order."], "values": {"filled_shells": {"La 5d": {"electrons_per_atom": 2.5, "centre_eV": -2.81, "lower_mark_eV": -8.5, "upper_mark_eV": -0.5}, "La 4f": {"electrons_per_atom": 0.2, "centre_eV": -1.85, "lower_mark_eV": -5.4, "upper_mark_eV": -0.2}, "Co 3d": {"electrons_per_atom": 7.8, "centre_eV": -2.39, "lower_mark_eV": -4.2, "upper_mark_eV": -0.7}, "Ge 4s": {"electrons_per_atom": 1.4, "centre_eV": -9.19, "lower_mark_eV": -10.5, "upper_mark_eV": -5.1}, "Ge 4p": {"electrons_per_atom": 3.2, "centre_eV": -3.4, "lower_mark_eV": -6.4, "upper_mark_eV": -0.9}}, "states_at_the_fermi_level_per_eV_per_atom": 0.61, "mean_states_per_eV_per_atom_in_ranges_from_the_fermi_level": {"−1.5 to 0 eV": 1.09, "−0.3 to 0 eV": 0.65, "0 to 0.3 eV": 0.6, "0 to 1.5 eV": 0.76}, "shares_at_the_fermi_level_percent": {"Co 3d": 68, "Ge 4p": 14, "La 5d": 8, "La 4f": 2, "Ge 4s": 1, "the rest": 6}, "states_at_the_fermi_level_per_eV_per_atom_of_its_element": {"La 5d": 0.34, "La 4f": 0.11, "Co 3d": 0.73, "Ge 4s": 0.019, "Ge 4p": 0.31}}, "structure": {"cell": {"a": 7.655, "c": 3.669}, "sites": [["La", "2a", 0, 0, 0], ["Co", "8i", 0.1463, 0.5748, 0], ["Ge", "4f", 0.279, 0.279, 0]], "relaxed_in": "r²SCAN", "starting_structure": "a guess, made by putting other elements into a known structure and scaling its cell"}, "ground_state": {"method": "r²SCAN", "program": "our DFT code", "energy_above_hull_meV_per_atom": 180, "magnetic_order": "ferromagnetic"}, "notes_on_the_results": {"notes": ["Within 1.5 eV of the Fermi level the density of states, per eV and atom and averaged over about 0.1 eV, is highest (1.72) at −1.40 eV. Within 1.5 eV of the Fermi level it is lowest (0.58) at +0.15 eV."]}, "run_times": {"this_property": ["Our DFT code, r²SCAN single point with density of states (14 atoms, 250 k-points, 1,458-point k-mesh for the density of states, spin-polarised): 3.5 min on 16 vCPUs (AMD EPYC)."]}}